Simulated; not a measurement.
{"formula": "Hg4CdS5", "space_group": "P3m1", "property": "electric field gradients and quadrupole couplings", "method": {"name": "r²SCAN+rVV10", "program": "dft", "known_error": "These runs use's own PAW data, which differ from the ground state's."}, "notes": ["The gradients are for atoms at rest. Vzz is the tensor's principal value of largest size. A coupling is the size of eQVzz/h, for the isotope's tabulated quadrupole moment Q (Stone, IAEA, INDC(NDS)-0833, 2021). A site's number counts its element's sites in the structure's order.", "Spin–orbit coupling is left out, which can move the gradients at and beside Hg. In our tests it moved some heavy elements' by next to nothing, and Bi's in Bi₂Se₃ by over half."], "caution": "Some of these results are doubtful; see the notes after them.", "values": {"sites": {"Hg1": {"Vzz_1e21_V_per_m2": 0.75, "asymmetry": 0.0, "Vzz_axis": "along c (towards a neighbouring S)", "isotope": "201Hg", "quadrupole_coupling_size_MHz": 7.03, "highest_NQR_line_MHz": 3.52}, "Hg2": {"Vzz_1e21_V_per_m2": -0.147, "asymmetry": 0.0, "Vzz_axis": "along c (towards a neighbouring S)", "isotope": "201Hg", "quadrupole_coupling_size_MHz": 1.37, "highest_NQR_line_MHz": 0.687}, "Hg3": {"Vzz_1e21_V_per_m2": 0.077, "asymmetry": 0.0, "Vzz_axis": "along c (towards a neighbouring S)", "isotope": "201Hg", "quadrupole_coupling_size_MHz": 0.724, "highest_NQR_line_MHz": 0.362}, "Hg4": {"Vzz_1e21_V_per_m2": 0.91, "asymmetry": 0.0, "Vzz_axis": "along c (towards a neighbouring S)", "isotope": "201Hg", "quadrupole_coupling_size_MHz": 8.56, "highest_NQR_line_MHz": 4.28}, "Hg5": {"Vzz_1e21_V_per_m2": 0.98, "asymmetry": 0.0, "Vzz_axis": "along c (towards a neighbouring S)", "isotope": "201Hg", "quadrupole_coupling_size_MHz": 9.21, "highest_NQR_line_MHz": 4.61}, "Hg6": {"Vzz_1e21_V_per_m2": 0.96, "asymmetry": 0.0, "Vzz_axis": "along c (towards a neighbouring S)", "isotope": "201Hg", "quadrupole_coupling_size_MHz": 8.99, "highest_NQR_line_MHz": 4.49}, "Hg7": {"Vzz_1e21_V_per_m2": 0.96, "asymmetry": 0.0, "Vzz_axis": "along c (towards a neighbouring S)", "isotope": "201Hg", "quadrupole_coupling_size_MHz": 8.95, "highest_NQR_line_MHz": 4.47}, "Hg8": {"Vzz_1e21_V_per_m2": 1.08, "asymmetry": 0.0, "Vzz_axis": "along c (towards a neighbouring S)", "isotope": "201Hg", "quadrupole_coupling_size_MHz": 10.1, "highest_NQR_line_MHz": 5.06}, "Cd1": {"Vzz_1e21_V_per_m2": 0.99, "asymmetry": 0.0}, "Cd2": {"Vzz_1e21_V_per_m2": 0.95, "asymmetry": 0.0}, "S1": {"Vzz_1e21_V_per_m2": 2.31, "asymmetry": 0.0, "isotope": "33S", "quadrupole_coupling_size_MHz": 3.88, "highest_NQR_line_MHz": 1.94}, "S2": {"Vzz_1e21_V_per_m2": 2.34, "asymmetry": 0.0, "isotope": "33S", "quadrupole_coupling_size_MHz": 3.92, "highest_NQR_line_MHz": 1.96}, "S3": {"Vzz_1e21_V_per_m2": 0.051, "asymmetry": 0.0, "isotope": "33S", "quadrupole_coupling_size_MHz": 0.086, "highest_NQR_line_MHz": 0.043}, "S4": {"Vzz_1e21_V_per_m2": 0.043, "asymmetry": 0.0, "isotope": "33S", "quadrupole_coupling_size_MHz": 0.073, "highest_NQR_line_MHz": 0.036}, "S5": {"Vzz_1e21_V_per_m2": -0.018, "asymmetry": 0.0, "isotope": "33S", "quadrupole_coupling_size_MHz": 0.031, "highest_NQR_line_MHz": 0.015}, "S6": {"Vzz_1e21_V_per_m2": -2.65, "asymmetry": 0.0, "isotope": "33S", "quadrupole_coupling_size_MHz": 4.44, "highest_NQR_line_MHz": 2.22}, "S7": {"Vzz_1e21_V_per_m2": -2.57, "asymmetry": 0.0, "isotope": "33S", "quadrupole_coupling_size_MHz": 4.32, "highest_NQR_line_MHz": 2.16}, "S8": {"Vzz_1e21_V_per_m2": 0.094, "asymmetry": 0.0, "isotope": "33S", "quadrupole_coupling_size_MHz": 0.157, "highest_NQR_line_MHz": 0.079}, "S9": {"Vzz_1e21_V_per_m2": 0.054, "asymmetry": 0.0, "isotope": "33S", "quadrupole_coupling_size_MHz": 0.09, "highest_NQR_line_MHz": 0.045}, "S10": {"Vzz_1e21_V_per_m2": 0.024, "asymmetry": 0.0, "isotope": "33S", "quadrupole_coupling_size_MHz": 0.04, "highest_NQR_line_MHz": 0.02}}}, "structure": {"cell": {"a": 4.165, "c": 33.946}, "sites": [["Hg", "1a", 0, 0, 0], ["Hg", "1a", 0, 0, 0.1988], ["Hg", "1a", 0, 0, 0.3979], ["Hg", "1a", 0, 0, 0.5987], ["Hg", "1a", 0, 0, 0.7994], ["Hg", "1b", "1/3", "2/3", 0.4984], ["Hg", "1b", "1/3", "2/3", 0.6991], ["Hg", "1b", "1/3", "2/3", 0.8998], ["Cd", "1b", "1/3", "2/3", 0.1], ["Cd", "1b", "1/3", "2/3", 0.2989], ["S", "1a", 0, 0, 0.1235], ["S", "1a", 0, 0, 0.3225], ["S", "1a", 0, 0, 0.5233], ["S", "1a", 0, 0, 0.724], ["S", "1a", 0, 0, 0.9247], ["S", "1b", "1/3", "2/3", 0.025], ["S", "1b", "1/3", "2/3", 0.224], ["S", "1b", "1/3", "2/3", 0.423], ["S", "1b", "1/3", "2/3", 0.6237], ["S", "1b", "1/3", "2/3", 0.8244]], "relaxed_in": "r²SCAN+rVV10", "starting_structure": "a calculated one from the Alexandria database"}, "ground_state": {"method": "r²SCAN+rVV10", "program": "dft", "energy_above_hull_meV_per_atom": 36, "magnetic_order": "none"}, "notes_on_the_results": {"notes": ["At Hg3, a coarser mesh of k-points changes the gradient by 9%.", "We haven't compared a gradient at Hg1, Hg2, Hg3, Hg4, Hg5, Hg6, Hg7 and Hg8 with measurement, so the known error doesn't cover it.", "The remaining notes are on the crystal's structure and ground state.", "In r²SCAN+rVV10, a gap as narrow as this crystal's is often half the real one, or less."]}, "run_times": {"this_property": ["r²SCAN+rVV10 single point with electric field gradients (20 atoms, 450 k-points): 2.6 min on 4 vCPUs (Intel Xeon).", "r²SCAN+rVV10 single point with electric field gradients on a coarser k-mesh as a check (20 atoms, 225 k-points): 3.0 min on 4 vCPUs (Intel Xeon).", "Together these used 23 vCPU-minutes."]}}